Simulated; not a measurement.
{"formula": "YSc5", "space_group": "Cm", "property": "Bader charges", "method": {"name": "r²SCAN, with Bader's analysis of the density", "program": "our DFT code", "known_error": "In our tests on over 100 crystals, our DFT code's and VASP's mean charges of an element differed by 0.01 e in the median, and by about 0.3 e at most, in perchlorates, where our DFT code's match a calculation with all the electrons."}, "notes": ["Sites are numbered by element in the order of the structure's list, and are given only where an element's atoms differ by 0.05 e or more.", "A Bader charge is not an oxidation state: in a salt it's usually smaller, and in an alloy it also counts how the atoms share the space.", "Our own script averages the atoms' charges, and gives any maximum of the density on a bond between two like atoms of a non-metal or metalloid to those atoms.", "Electrons between the atoms, as in an electride, count as an atom's unless the density has a maximum there.", "The remaining notes are on the crystal's structure and ground state.", "r²SCAN can give a metal moments that are too large, or that the real one lacks, and can choose the wrong order."], "caution": "Some of these results are doubtful; see the notes after them.", "structure": {"cell": {"a": 12.309, "b": 3.357, "c": 7.935, "beta": 105.12}, "sites": [["Y", "2a", 0, 0, 0], ["Sc", "2a", 0.0523, 0, 0.604], ["Sc", "2a", 0.3282, 0, 0.6571], ["Sc", "2a", 0.3832, 0, 0.2801], ["Sc", "2a", 0.6667, 0, 0.3363], ["Sc", "2a", 0.7236, 0, 0.9374]], "relaxed_in": "r²SCAN", "starting_structure": "a calculated one from the Alexandria database"}, "values": {"mean_charges_e": {"Y": null, "Sc": 0.06}, "charges_of_unlike_sites_e": {"Sc1": 0.36, "Sc2": -0.34, "Sc3": -0.04, "Sc4": 0.17, "Sc5": 0.17}, "mean_basin_volumes_Å3": {"Y": 26.6, "Sc": 25.2}, "electrons_outside_the_atoms_per_formula_unit": null}, "ground_state": {"method": "r²SCAN", "program": "our DFT code", "energy_above_hull_meV_per_atom": 28, "magnetic_order": "ferromagnetic", "kind_of_order_is_decided_in_this_method": false}, "notes_on_the_results": {"notes": ["The density has maxima away from the nuclei, whose 0.65 electrons per formula unit belong to no atom.", "Some are so faint that a small change of the density could remove them. Y has +0.34 e with them and about +0.18 without, so its charge is not settled.", "The basins leave out 4% of the cell, where the density is under 0.001 electrons per bohr³ or belongs to no atom.", "The remaining notes are on the crystal's structure and ground state.", "The magnetic order is undecided, since the lowest states are too close to rank with confidence."]}, "run_times": {"this_property": ["Our DFT code, r²SCAN single point with Bader charges (6 atoms, 640 k-points, spin-polarised): 66 s on 16 vCPUs (AMD EPYC)."]}}